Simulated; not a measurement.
{"formula": "BaZn2GaP", "space_group": "I4mm", "property": "relaxed structure and formation energy", "method": {"name": "r²SCAN", "program": "dft", "known_error": "On compounds other than oxides and halides in our tests, it missed measured formation enthalpies by 0.06 eV per atom and volumes by 1.6% on average. Its competing phases and elements may have used any of our builds. Put on one zero, their energies agreed within 0.13 meV per atom in nine of ten, but about one magnetic run in fifty ended in another state."}, "notes": ["A learned potential took the relaxation's first steps, and DFT finished it. No distortion of lower symmetry was looked for, except any that an order of spins or orbitals brings, so the crystal may be unstable against one.", "The hull is built from a list of measured and predicted phases of these elements, in the same method. Most of those were relaxed by a learned potential and then loosely by DFT, which in a few left the potential's cell as it was.", "The states at the Fermi level are averaged over about 0.1 eV.", "Our list of phases has no other structure of this formula, so none was compared."], "structure": {"cell": {"a": 4.531, "c": 10.175}, "sites": [["Ba", "2a", 0, 0, 0], ["Zn", "4b", 0, 0.5, 0.2494], ["Ga", "2a", 0, 0, 0.3627], ["P", "2a", 0, 0, 0.6043]], "relaxed_in": "r²SCAN", "before_relaxation": {"source": "a calculated one from the Open Quantum Materials Database", "space_group": "I4mm", "cell": {"a": 4.557, "c": 10.297}, "sites": [["Ba", "2a", 0, 0, 0], ["Zn", "4b", 0, 0.5, 0.2483], ["Ga", "2a", 0, 0, 0.3641], ["P", "2a", 0, 0, 0.6045]]}}, "values": {"formation_energy_eV_per_atom": -0.536, "energy_above_hull_meV_per_atom": 109, "cohesive_energy_eV_per_atom": 2.78, "band_gap_eV": 0.0, "states_at_fermi_level_per_eV_per_atom": 0.16, "unenhanced_sommerfeld_coefficient_mJ_per_K2_per_mol_of_atoms": 0.38, "density_g_per_cm3": 5.86, "volume_Å3_per_atom": 20.89, "magnetic_order": "none", "dimensions_of_bonding": 3, "is_polar": true, "nearest_neighbours_Å": {"Ga–P": 2.46, "Zn–Ga": 2.54, "Ba–P": 3.38}, "neighbours": {"Ba": "4 P at 3.38 Å [BaP₄, all to one side, with angles of 84 and 143°; 1 more P at 4.03 Å]", "Zn": "2 Ga at 2.54 Å, 2 P at 2.70 Å and 4 Zn at 3.20 Å", "Ga": "1 P at 2.46 Å and 4 Zn at 2.54 Å", "P": "1 Ga at 2.46 Å, 4 Zn at 2.70 Å and 4 Ba at 3.38 Å"}, "shortest_distances_of_other_pairs_Å": {"Ba–Zn": 3.4, "Ba–Ga": 3.5}, "lowest_mixture_of_other_formulas": [{"formula": "BaZn2P2", "space_group": "Pnma", "share_of_atoms": 0.339, "formation_energy_eV_per_atom": -0.845, "structure_is_by_analogy": true}, {"formula": "BaGa4", "space_group": "I4/mmm", "share_of_atoms": 0.25, "formation_energy_eV_per_atom": -0.509, "structure_is_from": "the Materials Project"}, {"formula": "BaZn13", "space_group": "Fm-3c", "share_of_atoms": 0.25, "formation_energy_eV_per_atom": -0.216, "structure_is_from": "the Materials Project"}, {"formula": "Ba2ZnP2", "space_group": "Ibam", "share_of_atoms": 0.161, "formation_energy_eV_per_atom": -1.106, "structure_is_by_analogy": true}], "energy_above_that_mixture_meV_per_atom": 109}, "notes_on_the_results": {"notes": ["Through its 4 P, Ba shares edges with 4 Ba, and corners with 4 Ba (Ba–P–Ba 143°). That count leaves out Zn and Ga.", "The formation energy is relative to bcc Ba, hcp Zn, α-Ga and black P (measured enthalpies usually start from red P or else from white P, which lies higher).", "No lower state came from starting with parallel spins.", "Its electrons could fill whole bands, but these overlap the next by at least 1.13 eV."]}, "run_times": {"relaxation_and_ground_state": ["The learned potential PET-MAD, first guess at the structure, which DFT may not use (5 atoms): 11 s on 4 vCPUs (AMD EPYC).", "r²SCAN single point, 5 runs (5 atoms): from 5 s (400 k-points, light settings) to 10 s (400 k-points, spin-polarised, light settings) on 4 vCPUs (AMD EPYC), summing to 40 s.", "r²SCAN relaxation (5 atoms, 400 k-points, 5 steps): 22 s on 4 vCPUs (Intel Xeon).", "r²SCAN single point with band energies (5 atoms, 432 k-points, bands at 199 k-points): 17 s on 4 vCPUs (AMD EPYC).", "Together these used 6.0 vCPU-minutes."]}}